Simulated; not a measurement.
{"material": "amorphous Zr₅₄Cu₂₈Al₁₈", "nominal_atomic_percent": {"Al": 18.0, "Cu": 28.0, "Zr": 54.0}, "how_its_cells_were_made": "The learned potential PET-MAD-S 1.6 cooled 6 melts of about 100 atoms (starting temperature 2100 to 2300 K) at 24 to 26 K/ps, with its pressure corrected to DFT's, to 45% of their starting temperature, and then to 300 K in a few ps. VASP, in r²SCAN at one k-point, without spin, then relaxed each glass's atoms and volume at 0 K. So fast a quench leaves more disorder than a real glass has, and the composition may really crystallise or unmix.", "cell": "Number 2 of 6. One cell's values scatter about the glass's.", "atoms_in_the_cell": {"Al": 18, "Cu": 28, "Zr": 54}, "structure": {"method": "A learned potential's quench, relaxed in r²SCAN by VASP.", "cubic_cell_side_angstrom": 12.307, "positions_angstrom": {"Al": [[6.94, 7.12, 1.97], [11.47, 1.0, 4.56], [8.44, 2.77, 7.74], [11.14, 12.13, 2.35], [5.74, 4.33, 10.96], [9.19, 1.5, 9.93], [12.03, 10.61, 7.45], [0.48, 4.68, 6.96], [5.14, 2.2, 7.38], [7.41, 4.73, 0.66], [4.39, 6.81, 5.94], [9.89, 11.13, 9.26], [8.28, 7.35, 8.1], [0.22, 2.62, 11.59], [2.78, 8.84, 9.53], [1.33, 4.57, 9.77], [1.14, 9.05, 3.78], [3.23, 10.74, 11.4]], "Cu": [[1.78, 0.67, 11.18], [4.76, 10.68, 9.27], [8.19, 11.81, 11.22], [3.96, 3.8, 9.1], [9.53, 2.67, 5.33], [10.13, 9.06, 7.82], [6.46, 1.91, 3.91], [5.78, 11.31, 11.51], [1.5, 4.95, 12.31], [9.35, 10.62, 2.34], [6.12, 11.82, 4.75], [0.84, 11.69, 0.77], [7.22, 1.1, 6.21], [9.1, 8.12, 2.78], [10.34, 2.29, 2.73], [9.43, 8.06, 5.5], [5.07, 8.82, 10.85], [11.41, 4.87, 11.18], [1.09, 11.52, 3.22], [1.58, 2.59, 5.03], [8.87, 0.57, 1.24], [6.53, 2.8, 9.27], [0.49, 8.61, 8.63], [11.96, 2.3, 6.62], [2.27, 9.87, 1.48], [7.88, 2.64, 2.15], [2.91, 8.33, 12.0], [5.29, 9.37, 5.49]], "Zr": [[11.77, 3.93, 4.38], [2.59, 4.13, 2.63], [10.81, 10.33, 4.72], [11.28, 7.05, 3.56], [9.96, 0.39, 6.91], [2.17, 2.23, 7.99], [3.57, 4.08, 5.98], [7.92, 10.29, 6.54], [11.1, 3.31, 8.93], [4.45, 5.98, 0.74], [4.39, 0.97, 10.1], [5.3, 8.41, 7.98], [9.83, 6.53, 0.47], [10.75, 12.09, 11.89], [7.07, 6.97, 10.96], [0.36, 10.24, 10.71], [11.61, 9.33, 1.32], [1.61, 7.12, 1.68], [7.12, 6.94, 5.23], [0.86, 1.81, 2.13], [12.11, 0.7, 9.2], [7.12, 9.67, 3.56], [4.08, 7.8, 3.34], [4.41, 11.76, 6.76], [3.92, 1.5, 4.23], [11.78, 4.66, 1.63], [3.54, 0.39, 1.1], [5.06, 9.4, 1.13], [7.42, 9.66, 9.66], [5.25, 2.87, 1.6], [10.02, 8.62, 10.7], [8.93, 4.96, 3.27], [6.89, 1.74, 11.72], [6.97, 0.13, 8.66], [1.82, 6.24, 4.74], [11.22, 6.38, 8.87], [6.99, 3.79, 5.59], [1.42, 12.28, 5.85], [12.0, 7.57, 6.32], [2.48, 9.24, 6.4], [0.67, 7.15, 11.09], [3.74, 10.82, 3.62], [8.67, 0.31, 4.03], [2.38, 6.54, 7.89], [3.86, 6.32, 10.28], [8.67, 4.63, 10.01], [3.14, 3.16, 11.7], [8.04, 9.48, 0.44], [6.36, 12.08, 1.9], [9.76, 2.95, 0.15], [6.06, 5.36, 8.07], [9.63, 5.19, 6.55], [5.37, 5.04, 3.54], [2.19, 11.49, 8.68]]}}, "density": {"method": "The volume that VASP's r²SCAN gave after the learned potential's quench.", "known_error": "Against 31 measured amorphous metals it was 3% high on average, and its root-mean-square error in a change was 9%.", "g_per_cm3": 6.41}, "resistivity": {"method": "Calculated by the Kubo–Greenwood formula, in r²SCAN without spin, by our plane-wave PAW DFT code, at 500 eV on a shifted 3×3×3 mesh. The formula's delta function is broadened to a half-width of 0.1 eV at 1/e of its height. The conductivity is averaged over the axes. The structure is VASP's relaxed one, with no thermal motion, so the temperature enters only by the Fermi function. Spin–orbit coupling, localisation beyond the cell, and a real sample's impurities, voids and surfaces are left out.", "known_error": "It narrowly missed our bar on 93 measured amorphous metals with under 40% of Mn, Fe and Co. It was about 10% low on average, and the root-mean-square error of the logarithm was 26% (32% among films), against 53% for one constant. By a split made afterwards, the 71 that are based on transition metals give 21% against 28%, with 83% of clearly different pairs in the right order, where our bar is 85%. All ten that measure over 300 µΩ cm came out at 0.4 to 0.7 of that. Only one of the 93 held nitrogen, and none was a boride or phosphide of an early transition metal.", "at_300_k_microohm_cm": 172.0, "at_other_broadenings_microohm_cm": {"0.05 eV": 186.0, "0.2 eV": 172.0, "0.4 eV": 169.0}, "notes_on_the_results": {"cautions": ["Among the checked alloys that were calculated at 100 to 200 µΩ cm, one constant did as well as this method (22%), so a small difference from another such alloy may not be real."]}}, "density_of_states": {"method": "Our sums over the same levels, in r²SCAN without spin, by our plane-wave PAW DFT code, each broadened by exp(−x²/s²) with s = 0.15 eV, and counting both spins.", "known_error": "It wasn't checked against measurements. A measured Sommerfeld coefficient is larger than the bare one, by the electrons' coupling to vibrations and spins.", "at_the_fermi_level_per_ev_and_atom": 0.83}, "run_times": ["r²SCAN ground state and Kubo–Greenwood sums in our DFT code (100 atoms): 286 s on 16 vCPUs (AMD EPYC)."]}